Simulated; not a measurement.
{"formula": "RuB", "space_group": "P6_3/mmc", "property": "plasma frequency and Fermi velocity", "method": {"name": "r²SCAN", "program": "The DFT code and BoltzTraP2 26.3.1", "known_error": "In our tests on 28 metals, its plasma frequencies missed the measured ones by 13% in the median and were mostly too high, most of all in the magnets Fe and FeSn, at 1.7 and 2.6 times the measured."}, "notes": ["BoltzTraP2 interpolated the bands from 392 irreducible k-points. The sums over the Fermi surface are at 300 K, without spin–orbit coupling. The plasma frequency is Drude's, unscreened. All electrons are taken to have one mean free path λ, which isn't calculated. Correlations that make electrons heavier are left out."], "structure": {"cell": {"a": 2.854, "c": 5.745}, "sites": [["Ru", "2a", 0, 0, 0], ["B", "2c", "1/3", "2/3", 0.25]], "relaxed_in": "r²SCAN", "starting_structure": "a calculated one from the Alexandria database"}, "values": {"plasma_frequency_eV": 5.71, "rms_fermi_velocity_1e5_m_per_s": 7.32, "resistivity_times_mean_free_path_1e-16_ohm_m2": 11.1, "lowest_plasma_frequency_eV": 2.9, "highest_plasma_frequency_eV": 6.69, "resistivity_times_mean_free_path_along_best_axis_1e-16_ohm_m2": 8.09, "resistivity_times_mean_free_path_along_worst_axis_1e-16_ohm_m2": 44.3}, "ground_state": {"method": "r²SCAN", "program": "dft", "energy_above_hull_meV_per_atom": 69, "magnetic_order": "none"}, "notes_on_the_results": {"notes": ["The plasma frequency is 6.69 eV in the ab plane and 2.90 along c, with a root mean square of 5.71. On their own k-mesh, these sums have 0.24 states per eV and atom at the Fermi level.", "The resistivity times λ is 8.09 × 10⁻¹⁶ Ω m² in the ab plane and 44.3 along c, with a harmonic mean of 11.1.", "The remaining notes are on the crystal's structure and ground state.", "The crystal lies 69 meV per atom above another structure of this formula, one built by analogy with a form of OsB, in space group P-6m2."]}, "run_times": {"this_property": ["r²SCAN single point with band energies, 3 runs (4 atoms, 1,372 k-points): from 6 s (bands at 150 k-points) to 8 s (bands at 320 k-points) on 4 vCPUs (AMD EPYC), summing to 21 s.", "BoltzTraP2, band interpolation and Boltzmann transport, 2 runs (4 atoms, 2 bands): 8 s (150 irreducible k-points) and 8 s (392 irreducible k-points) on 4 vCPUs (AMD EPYC).", "Together these used 2.5 vCPU-minutes."]}}